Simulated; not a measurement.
{"formula": "CaPt2InSn", "space_group": "P2_1/m", "property": "plasma frequency and Fermi velocity", "method": {"name": "r²SCAN", "program": "The DFT code and BoltzTraP2 26.3.1", "known_error": "In our tests on 28 metals, its plasma frequencies missed the measured ones by 13% in the median and were mostly too high, most of all in the magnets Fe and FeSn, at 1.7 and 2.6 times the measured."}, "notes": ["BoltzTraP2 interpolated the bands from 1995 irreducible k-points. The sums over the Fermi surface are at 300 K, without spin–orbit coupling. The plasma frequency is Drude's, unscreened. All electrons are taken to have one mean free path λ, which isn't calculated. Correlations that make electrons heavier are left out."], "values": {"plasma_frequency_eV": 4.41, "rms_fermi_velocity_1e5_m_per_s": 6.23, "resistivity_times_mean_free_path_1e-16_ohm_m2": 16.7, "lowest_plasma_frequency_eV": 3.6, "highest_plasma_frequency_eV": 5.22, "resistivity_times_mean_free_path_along_best_axis_1e-16_ohm_m2": 12.1, "resistivity_times_mean_free_path_along_worst_axis_1e-16_ohm_m2": 23.8}, "structure": {"cell": {"a": 4.83, "b": 4.553, "c": 10.289, "beta": 95.35}, "sites": [["Ca", "2e", 0.2403, 0.25, 0.2402], ["Pt", "2e", 0.288, 0.25, 0.6345], ["Pt", "2e", 0.8299, 0.25, 0.0014], ["In", "2e", 0.7619, 0.25, 0.5079], ["Sn", "2e", 0.3119, 0.25, 0.8865]], "relaxed_in": "r²SCAN", "starting_structure": "a calculated one from the Open Quantum Materials Database"}, "ground_state": {"method": "r²SCAN", "program": "dft", "energy_above_hull_meV_per_atom": 41, "magnetic_order": "none"}, "notes_on_the_results": {"notes": ["The plasma frequency is 5.22 eV along b, 4.26 at 17° from a and 3.60 at 17° from the normal to the ab plane, with a root mean square of 4.41. On their own k-mesh, these sums have 0.43 states per eV and atom at the Fermi level.", "The resistivity times λ is 12.1 × 10⁻¹⁶ Ω m² along b, 18.1 at 20° from a and 23.8 at 20° from the normal to the ab plane, with a harmonic mean of 16.7."]}, "run_times": {"this_property": ["r²SCAN single point with band energies, 8 runs (10 atoms, 192 k-points): from 16 s (bands at 105 k-points) to 37 s (bands at 997 k-points) on 16 vCPUs (AMD EPYC), summing to 3.6 min.", "BoltzTraP2, band interpolation and Boltzmann transport, 4 runs (10 atoms, 8 bands): from 5 s (105 irreducible k-points) to 21 s (1,995 irreducible k-points) on 4 vCPUs (AMD EPYC), summing to 39 s.", "Together these used 60 vCPU-minutes."]}}